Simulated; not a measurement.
{"formula": "CoPd2S4", "space_group": "Imma", "property": "electric field gradients and quadrupole couplings", "method": {"name": "r²SCAN", "program": "dft", "known_error": "In our tests on 74 crystals, 83 quadrupole couplings of various elements lay typically 10% from the measured ones, and within 25% four times in five, though small ones can be far off."}, "notes": ["The gradients are for atoms at rest. Vzz is the tensor's principal value of largest size. A coupling is the size of eQVzz/h, for the isotope's tabulated quadrupole moment Q (Stone, IAEA, INDC(NDS)-0833, 2021). A site's number counts its element's sites in the structure's order."], "caution": "Some of these results are doubtful; see the notes after them.", "structure": {"cell": {"a": 6.793, "b": 7.049, "c": 9.794}, "sites": [["Co", "4c", 0.25, 0.25, 0.25], ["Pd", "4a", 0, 0, 0], ["Pd", "4e", 0, 0.25, 0.6296], ["S", "8h", 0, 0.0352, 0.2444], ["S", "8i", 0.2348, 0.25, 0.0201]], "relaxed_in": "r²SCAN", "starting_structure": "a calculated one from the Alexandria database"}, "values": {"sites": {"Co": {"Vzz_1e21_V_per_m2": -2.59, "asymmetry": 0.59, "Vzz_axis": "at 48° to its shortest bond (to S)", "isotope": "59Co", "quadrupole_coupling_size_MHz": 26.3, "highest_NQR_line_MHz": 5.43}, "Pd1": {"Vzz_1e21_V_per_m2": null}, "Pd2": {"Vzz_1e21_V_per_m2": null}, "S1": {"Vzz_1e21_V_per_m2": 4.13, "asymmetry": 0.23, "isotope": "33S", "quadrupole_coupling_size_MHz": 6.92, "highest_NQR_line_MHz": 3.49}, "S2": {"Vzz_1e21_V_per_m2": -3.78, "asymmetry": 0.8, "isotope": "33S", "quadrupole_coupling_size_MHz": 6.35, "highest_NQR_line_MHz": 3.5}}}, "ground_state": {"method": "r²SCAN", "program": "dft", "energy_above_hull_meV_per_atom": 61, "magnetic_order": "none"}, "notes_on_the_results": {"notes": ["In 10²¹ V/m², Vzz comes out as −3.32 (asymmetry 0.16) at Pd1 and −1.91 (asymmetry 0.65) at Pd2. That isn't given as a value, since it's what is left of large parts that cancel, on which our codes have disagreed.", "By Löwdin's projections, Co's d orbitals hold 7.76 electrons, and dxy + dx²−y² − (dxz + dyz)/2 − dz² is −0.04, with z along the axis of Vzz. These counts move charge from anions to cations, so they compare only between sites with like neighbours, and to about 0.03 electron. A positive imbalance makes Vzz more positive, but uneven p orbitals, which aren't counted, often outweigh it.", "At S1 and S2, a coarser mesh of k-points may change the gradient by up to a quarter, or by 0.04 × 10²¹ V/m² where it is small.", "Where the asymmetry is near 1, Vzz's sign and axis say little."]}, "run_times": {"this_property": ["r²SCAN single point with electric field gradients, 2 runs (14 atoms): 15 s (384 k-points) and 16 s (800 k-points) on 16 vCPUs (AMD EPYC).", "r²SCAN single point (14 atoms, 384 k-points): 17 s on 16 vCPUs (AMD EPYC).", "Together these used 13 vCPU-minutes."]}}